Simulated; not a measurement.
{"formula": "Nd2ThS5", "space_group": "Pnma", "property": "refractive index and optical absorption", "method": {"name": "r²SCAN by independent particles, moved to HSE06's gap, without excitons, local fields, phonons or spin–orbit coupling", "program": "our DFT code"}, "notes": ["The 4f electrons of Nd are held in the core, so every transition from or to them is missing, and the real crystal can absorb light below these onsets.", "The onsets share the error of HSE06's gap. In our tests on six semiconductors with 4f electrons in the core, HSE06's gap was narrower than the measured one, mostly an edge of absorption, by 0.35 eV on average and by up to 0.6.", "The remaining notes are on the crystal's structure and ground state.", "Nd is calculated as trivalent, with its 4f electrons held in the core, so their moment and levels are left out. Its PAW file is pslibrary's, regenerated with an added f projector that was set by agreement with VASP.", "The gap in r²SCAN is typically 20 to 30% too narrow, by our tests.", "The ground state's values with spin–orbit coupling are our DFT code's without it, plus the changes that VASP finds in r²SCAN, since our DFT code can't add it with our PAW files that hold 4f electrons in the core."], "caution": "Some of these results are doubtful; see the notes after them.", "structure": {"cell": {"a": 12.113, "b": 8.243, "c": 7.583}, "sites": [["Nd", "8d", 0.1783, 0.0005, 0.0172], ["Th", "4c", 0.4912, 0.25, 0.0754], ["S", "4c", 0.2165, 0.25, 0.2986], ["S", "4c", 0.3141, 0.25, 0.8265], ["S", "4c", 0.4988, 0.25, 0.4583], ["S", "8d", 0.1011, 0.0423, 0.6607]], "relaxed_in": "r²SCAN", "starting_structure": "a calculated one from the Materials Project"}, "values": {"refractive_index_at_long_wavelengths": 2.66, "electronic_permittivity": 7.06, "refractive_index_at_589_nm": 2.84, "refractive_index_at_589_nm_by_polarisation": {"along a": 2.85, "along b": 2.87, "along c": 2.82}, "birefringence_at_long_wavelengths": 0.039, "birefringence_at_589_nm": 0.052, "abbe_number": null, "onset_of_direct_absorption_at_1_per_μm_eV": 2.71, "onset_above_band_gap_eV": 0.47, "onset_of_direct_absorption_at_10_per_μm_eV": 3.63, "direct_absorption_at_589_nm_per_μm": 0, "efficiency_of_an_ideal_solar_cell_0.5_μm_thick_by_direct_absorption_percent": 9.3}, "ground_state": {"method": "r²SCAN", "program": "our DFT code", "energy_above_hull_meV_per_atom": 0, "magnetic_order_without_4f_moments": "none"}, "notes_on_the_results": {"notes": ["Every transition is moved up by 0.48 eV, which makes the least direct gap 2.24 eV, as in HSE06. That is also its band gap.", "The transition across r²SCAN's least direct gap, at Γ, is weak: its Kane energy 2|p|²/m is 0.08 eV, as a mean over polarisations (0.15 along a, 0.00 along b and 0.08 along c). That is summed over the 2 transitions within about 0.03 eV of the lowest. The first transition at that point whose mean Kane energy is 1 eV or more lies 0.75 eV higher.", "Direct absorption that is under 1 per μm, but can still matter in a thick piece, begins at the least direct gap of 2.24 eV.", "Some polarisation reaches 1 per μm at 2.45 eV, and at 2.85 eV all of them do, a spread of 0.40 eV. By axis, it is first reached at 2.75 eV along a, 2.45 eV along b and 2.85 eV along c. In between, the strongest absorption falls back to 1.6 per μm, at 2.80 eV.", "Up to 9 eV, the mean ε₂, smoothed, has a peak of 12 at 5.2 eV.", "The mean index rises by 0.1707 from 656 to 486 nm, for an Abbe number of 10.8, which doesn't count, since the crystal absorbs at or near those wavelengths.", "Sunlight (AM1.5G) offers 9.9 mA/cm² above the band gap of 2.24 eV, of which a film 500 nm thick on a mirror, with no reflection at its front, absorbs 5.2. With only the radiative loss of a perfect absorber with that gap, a film's efficiency would be 9.3%.", "Spin–orbit coupling, which is left out, narrows the least direct gap by an estimated 0.08 eV, and may move the onsets by as much."], "on_the_method": {"known_error": "We have no test with 4f electrons held in the core, and in our tests on 54 other crystals with direct gaps over 1.2 eV, it missed the refractive index measured below the gap by 3% on average."}}, "run_times": {"this_property": ["Our DFT code, HSE06 single point with band energies (32 atoms, 18 k-points, bands at 6 k-points): 8.1 min on 32 vCPUs (AMD EPYC).", "Our DFT code, r²SCAN single point with independent-particle optics (32 atoms, 24 k-points, 227 empty bands): 12 min on 16 vCPUs (AMD EPYC).", "Our DFT code, r²SCAN single point with independent-particle optics (32 atoms, 24 k-points, 1 k-point for the optics, 142 empty bands): 72 s on 4 vCPUs (AMD EPYC).", "Together these used 7.6 vCPU-hours."]}}